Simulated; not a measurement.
{"fragment": "CHOH", "formula": "CH2O", "face": "θ-CuAl₂(101)", "about": "Part of a network of reactions for the thermal atomic layer deposition of CuAl2 on itself. The slab was cut from the crystal at rev-vdW-DF2's lattice (a = 6.044, c = 4.870 Å), and is 6.3 Å thick, with its lowest 42% of atoms held and Al and Cu outermost. In rev-vdW-DF2 its surface energy is 20% above that of the lowest face that was tried, (001), at chemical potentials midway between those of the film's equilibria with its two neighbouring solids. In rev-vdW-DF2's tests of this slab with Cl, CO and an adatom, a finer k-mesh than the energies' moved an energy of adsorption by up to 0.03 eV (2.5%), a wider cell (where the site was the same) by 0.01 eV (1.1%), and more held layers by 0.11 eV (10.4%), where the percentages are of those energies' mean size. By rev-vdW-DF2's static energies this ending would take up more Al even at the film's Al-poor limit, so a lone fragment here binds to a face that would probably be partly covered. The film is taken to be this form of the crystal, though it may grow in another, or be amorphous.", "method": "Plane-wave PAW DFT. rev-vdW-DF2 made the structures and vibrations, from starts that learned potentials proposed, and r²SCAN+rVV10, optB88-vdW and RPBE are single points on those structures. optB88-vdW is close kin to rev-vdW-DF2, so their agreement shows little, and RPBE has no dispersion, so it binds large fragments too weakly. A star marks what is adsorbed. Each fragment is alone in its cell on a clean face, where a film that grows is crowded and rough. Energies are electronic, with no zero-point energy unless they say so. The slab is Al48Cu24, with its lowest 30 atoms held, in a cell of 1.41 nm² by 22.5 Å, with a dipole correction. Its k-mesh is 2×2 shifted for structures and 3×3 shifted for energies, which are extrapolated from a Gaussian smearing of 0.2 eV. Each energy had a search for lower electronic states. rev-vdW-DF2's also tested for a magnet, and the other methods have spin only where it found one. Free molecules and solids were relaxed in rev-vdW-DF2 too, in cells and meshes of their own, and each method has one cutoff for them and the slab. Atoms count as bonded within 1.22 times the sum of their covalent radii plus 0.1 Å, and hollows of different stacking aren't told apart. Wavenumbers are with the slab held still, so by the reduced mass the stretch of a bond to one of its atoms is too low, by up to about half where that atom is much the lighter.", "search": "The learned potential PET-MAD relaxed 40 starts, which were made by docking it at random sites. It then tried 16 changes to the lowest. Another learned potential relaxed 96 more starts. DFT relaxed 5 of the proposed structures.", "known_errors": ["Against 9 binding energies of H, O and small molecules on Ru, Rh and Ir, derived from measurements, the mean absolute error was 0.33 eV (29% of the mean size) in rev-vdW-DF2, 0.49 (43%) in r²SCAN+rVV10, 0.33 (29%) in optB88-vdW and 0.29 (25%) in RPBE. In rev-vdW-DF2, all of them were too strong. RPBE's error is mostly that of NH₃ and two alkanes, which it binds too weakly or not at all. In rev-vdW-DF2, 7 differences between them of over 0.2 eV (0.61 on average) were 25% off, and 100% had the right sign. So rev-vdW-DF2 missed our pass mark (0.2 eV and 25%, with differences under 50% off and 85% right in sign). Trends between faces are barely tested. No measured case had a halogen, a precursor or a large ligand, or was on Mo or a compound.", "A random 75 early fragments were searched again, about three times as hard and from another seed. In rev-vdW-DF2 that found a state over 0.1 eV lower (3% of a mean formation energy) in 6 of them, by at most 0.8 eV. The larger ones among them had had about 50 to 65 starts on PET-MAD, where later ones have 112."], "formation_energy_eV": {"reaction": "CH4(g) + H2O(g) → CHOH* + 2 H2(g)", "rev-vdW-DF2": 1.81, "r²SCAN+rVV10": 1.89, "optB88-vdW": 1.74, "RPBE": 2.5, "range": "0.76 eV, 38% of their mean size (0.15 eV without RPBE)", "signs": "agree"}, "in_rev-vdW-DF2": {"bonded": "C to 1 Al and 1 Cu; O to 1 Al", "bonds_to_the_slab_Å": {"C1–Al(s)": [1.97], "C1–Cu(s)": [2.01], "O3–Al(s)": [1.94]}, "own_bonds_Å": {"C1–H2": 1.1, "C1–O3": 1.51, "O3–H4": 0.98}, "bader_charge_e": -1.18, "bader_charges_e": {"C1": -0.57, "H2": 0.04, "O3": -1.21, "H4": 0.56}, "work_function_eV": {"clean": 4.6, "with_it": 4.42}, "d_band_centre_of_the_bonded_atoms_when_clean_eV": -3.3, "largest_move_of_a_slab_atom_Å": 0.24, "poses_and_their_eV_above_it_on_the_structures_mesh": [["C to 1 Al and 1 Cu; O to 1 Al", 0.0], ["C to 2 Al and 1 Cu; O to 1 Al", 0.07], ["C to 2 Al; O to 1 Al", 0.09], ["C to 1 Al and 1 Cu; O to 1 Al", 0.14], ["C to 1 Al and 1 Cu", 0.19]], "structure_Å": "C1 0.00 0.00 1.22; H2 -0.28 -0.37 2.21; O3 1.40 0.55 1.32; H4 1.43 1.45 1.70; Cu(s) 0.13 -1.37 -0.26; Al(s) -1.19 0.98 -0.02; Al(s) 2.15 0.37 -0.46"}, "run_times": ["a search for a fragment's poses with the learned potential PET-MAD (76 atoms): 132 s on 16 vCPUs (AMD EPYC).", "relaxations with a learned potential, and not DFT (76 atoms): 15 s on one shared H100.", "rev-vdW-DF2 relaxation of a slab, 6 runs (72 to 76 atoms): 53 to 94 s each on 16 vCPUs (AMD EPYC, Intel Xeon).", "rev-vdW-DF2 single point on a slab, with a search for lower electronic states, 4 runs (72 to 76 atoms): 18 to 694 s each on 16 vCPUs (AMD EPYC, Intel Xeon).", "r²SCAN+rVV10 single point on a slab, with a search for lower electronic states, 2 runs (72 to 76 atoms): 139 to 152 s each on 16 vCPUs (AMD EPYC, Intel Xeon).", "optB88-vdW single point on a slab, with a search for lower electronic states, 2 runs (72 to 76 atoms): 28 to 76 s each on 16 vCPUs (AMD EPYC, Intel Xeon).", "RPBE single point on a slab, with a search for lower electronic states, 2 runs (72 to 76 atoms): 21 to 65 s each on 16 vCPUs (AMD EPYC, Intel Xeon).", "rev-vdW-DF2 force constants of an adsorbate by finite differences in the DFT code (76 atoms): 440 s on 16 vCPUs (Intel Xeon)."]}